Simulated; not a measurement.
{"formula": "Zn3SeS2", "space_group": "Cc", "property": "band gap", "method": {"name": "HSE06, without phonons or spin–orbit coupling, but for the values that name the coupling", "program": "dft", "known_error": "In our tests on 150 semiconductors to which it gave 1 to 4 eV, HSE06 missed the measured gap by 0.3 eV on average, and was up to about 1 eV too narrow in ionic ones."}, "notes": ["In our tests on 16 gaps under 4 eV, HSE06 with the coupling was 0.2 eV narrower than measured on average, and it can be 1 eV narrower in an ionic crystal."], "structure": {"cell": {"a": 6.712, "b": 11.627, "c": 6.709, "beta": 109.44}, "sites": [["Zn", "4a", 0, 0.0828, 0], ["Zn", "4a", 0.0154, 0.2437, 0.5009], ["Zn", "4a", 0.0186, 0.4101, 0.0133], ["Se", "4a", 0.3861, 0.0848, 0.129], ["S", "4a", 0.3858, 0.2524, 0.6301], ["S", "4a", 0.3866, 0.417, 0.1297]], "relaxed_in": "r²SCAN", "starting_structure": "a calculated one from the Alexandria database"}, "values": {"band_gap_eV": 2.99, "gap_type": "direct", "valence_top_at": "Γ", "conduction_bottom_at": "Γ", "least_direct_gap_eV": 2.99, "band_gap_with_spin_orbit_eV": 2.94}, "ground_state": {"method": "r²SCAN", "program": "dft", "energy_above_hull_meV_per_atom": 6, "band_gap_eV": 2.37, "magnetic_order": "none"}, "notes_on_the_results": {"notes": ["The gap with spin–orbit coupling is HSE06's, less the 0.05 eV that the coupling takes from the gap in r²SCAN on this structure."]}, "run_times": {"this_property": ["HSE06 single point with band energies (12 atoms, 36 k-points, bands at 1 k-point): 47 s on 16 vCPUs (AMD EPYC).", "r²SCAN+SOC single point with band energies (12 atoms, 36 k-points, with a search for the band edges): 7.5 min on 16 vCPUs (Intel Xeon).", "Together these used 2.2 vCPU-hours.", "Of these, the runs added for a study of the band edges with spin–orbit coupling used 2.0 vCPU-hours."]}}